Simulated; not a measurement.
{"formula": "Ti2AgZn3", "space_group": "P4/mmm", "property": "optical response and colour of a metal", "method": {"name": "r²SCAN", "program": "dft", "known_error": "In our tests on 21 metals, its reflectance near 633 nm missed the measured one by 4 percentage points in the median, but by 19 to 28 in copper, TiN and AuAl₂, and in an earlier test by 38 in VN."}, "notes": ["The spectrum is that of independent particles, without local fields or spin–orbit coupling. The free electrons' damping isn't calculated, but taken as 0.1 eV. The transitions between bands are smeared by 0.1 eV, and their lifetimes, which would smooth peaks and dips, are left out.", "A reflectance is a flat surface's at normal incidence, and the colour is that of its mirror reflection in daylight. They and ε are means over polarisations. The film is free-standing and has that mean ε, and the sunlight is AM1.5G. The sphere is far smaller than the wavelength, and a value for a range is a mean over photon energy.", "These are the figures of the magnetic order that is given, and can change much with that order. The plasma energy and colour can be far off if the moments are false.", "The lowest plasmon is taken as the first energy at which ε₁ rises through zero with an ε₂ under 2, or under 5 if that zero is sharp. The strongest peak of energy loss can lie far higher. Over 8 eV ε₁ often grazes zero, so the plasmon can be many eV wide, and another zero could have counted. Its energy hasn't been tested against measurement.", "The remaining notes are on the crystal's structure and ground state.", "r²SCAN can give a metal moments that are too large, or that the real one lacks, and can choose the wrong order."], "caution": "The crystal's structure or ground state is in some doubt; see the notes after the results.", "values": {"unscreened_plasma_energy_of_free_electrons_eV": 4.39, "least_unscreened_plasma_energy_over_polarisations_eV": 3.03, "polarisation_of_plasmon_and_onset": "across c", "lowest_plasmon_eV": 13.79, "interband_onset_eV": null, "reflectance_percent": {"450 nm": 48, "550 nm": 51, "633 nm": 58, "650 nm": 59}, "permittivity_at_633_nm": {"ε1": -4.9, "ε2": 18}, "interband_ε2": {"0.5 eV": 60, "0.75 eV": 39, "1 eV": 33, "1.25 eV": 29, "1.5 eV": 27, "2 eV": 17, "3 eV": 13, "5 eV": 9.6}, "plasmonic_quality_−ε1/ε2_at_633_nm": 0.27, "colour_CIELAB": {"L*": 77, "a*": 4, "b*": 3, "C*": 5}, "sunlight_absorbed_by_an_opaque_piece_percent": 41, "daylight_through_a_10_nm_film_percent": 28, "width_of_hyperbolic_range_eV": 0.0, "absorption_of_a_small_sphere_in_water_um2_per_um3": {"400 to 700 nm": 17, "700 to 1350 nm": 5.3}, "mean_interband_ε2_from_800_to_2500_nm": 35}, "structure": {"cell": {"a": 2.823, "c": 11.633}, "sites": [["Ti", "2g", 0, 0, 0.3328], ["Ag", "1a", 0, 0, 0], ["Zn", "1d", 0.5, 0.5, 0.5], ["Zn", "2h", 0.5, 0.5, 0.1657]], "relaxed_in": "r²SCAN", "starting_structure": "a calculated one from the Alexandria database"}, "ground_state": {"method": "r²SCAN", "program": "dft", "energy_above_hull_meV_per_atom": 42, "magnetic_order": "antiferromagnetic", "kind_of_order_is_decided_in_this_method": false}, "notes_on_the_results": {"notes": ["The free electrons' plasma energy is 4.39 eV (4.9 across c and 3.0 along c). The plasmon is given for light polarised across c, where the crystal conducts best. That polarisation's ε₁ first rises through zero at 2.67 eV, but with an ε₂ of 15 that is too damped to count as a plasmon. The lowest zero that is sharp, or has little loss, is the plasmon at 13.79 eV.", "Up to 8 eV, the mean ε₂ of the transitions between bands has a local peak of 12 at 4.7 eV. For light polarised across c, the ε₂ of the transitions between bands is already over 1 at 0.3 eV, the lowest energy that is looked at, so no onset is given. A clear window, in which it stays under 1 just above the plasmon, is looked for only where the plasmon lies under 5 eV.", "At 633 nm, depending on the polarisation, it reflects 55% across c and 63% along c, a contrast of 8 points.", "Between 0.5 and 5 eV, a small sphere of it in water absorbs with its most prominent peak at 4.32 eV, where its cross-section for each volume is 43 μm² per μm³ and ε is 0.49 + 8.8i for the polarisation that absorbs most. By 5 eV that cross-section has risen further, to 56. The sphere's plasmon needs ε₁ near −3.5 and a small ε₂.", "From 4.15 eV to 4.43 eV, ε₁ is negative for one polarisation and positive for another, and that is the widest of several such stretches. But to count as hyperbolic it has to be larger in size than ε₂ in both, and no such range is 0.05 eV wide. Within that stretch it comes nearest at 4.35 eV, where ε is 0.70 + 8.8i across c and −0.73 + 10i along c.", "The remaining notes are on the crystal's structure and ground state.", "The magnetic order is undecided, since the lowest states are too close to rank with confidence."]}, "run_times": {"this_property": ["r²SCAN single point with independent-particle optics (6 atoms, 972 k-points, 80 bands, k·p interpolation between the k-points, spin-polarised): 2.4 min on 4 vCPUs (AMD EPYC)."]}}